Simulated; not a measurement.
{"formula": "Rb2Pb3Br8", "space_group": "C2/m", "property": "orbital make-up of the electronic states", "method": {"name": "r²SCAN+rVV10, with Löwdin's projections of the states", "program": "our DFT code", "known_error": "In our tests on 61 crystals, our DFT code and VASP agreed within 0.05 eV on a centre and 1 point on a share nine times in ten, but another choice of orbitals often changes a share by 10 to 60% of itself, and typically moves a centre by 0.1 eV, or by 0.3 for an early metal's d and 0.7 for a metal's p."}, "notes": ["Our DFT code projects the states on free atoms' orbitals, made orthogonal by Löwdin's method, and our own script averages over energy, so counts and shares are approximate.", "A shell's centre is the mean energy of the middle 80% of its filled states, over all its element's atoms, and its marks are the means around their 10% and 90% points. Its count includes its share of the bonds, so a formally empty shell has one too.", "Energies are from the valence-band top, and states are counted down to −17 eV. A shell may have gaps between its marks, so its centre is a mean and needn't be a level. Weight in a distant band can pull a mark far out, and the centre too.", "The shares of the highest filled and the lowest empty state are means over any states that are degenerate with them. Those within 0.3 eV can differ, since a flatter band nearby can outweigh that state.", "The rest of the states lies in shells that aren't named, such as most elements' outer s, or in no orbital, as between the atoms. Most metals' empty p shells aren't projected on, so their neighbours' counts and shares take in part of that weight.", "These states are calculated without spin–orbit coupling, which would split Br 4p, Pb 6p and Rb 4p.", "The remaining notes are on the crystal's structure and ground state.", "Without spin–orbit coupling, the gap in r²SCAN+rVV10 of a halide of Tl or Pb is typically about 10% too narrow.", "With spin–orbit coupling a gap in r²SCAN+rVV10 is usually too narrow, so it needn't be nearer the real one than the gap without."], "values": {"filled_shells": {"Rb 4p": {"electrons_per_atom": 6.0, "centre_eV": -9.39, "lower_mark_eV": -9.4, "upper_mark_eV": -9.3}, "Pb 6s": {"electrons_per_atom": 2.0, "centre_eV": -6.16, "lower_mark_eV": -7.4, "upper_mark_eV": -0.2}, "Pb 6p": {"electrons_per_atom": 1.4, "centre_eV": null, "lower_mark_eV": null, "upper_mark_eV": -1.7}, "Br 4p": {"electrons_per_atom": 5.5, "centre_eV": -1.38, "lower_mark_eV": -2.6, "upper_mark_eV": -0.4}}, "shares_within_0.3_eV_of_the_valence_band_top_percent": {"Br 4p": 81, "Pb 6s": 17, "the rest": 1}, "shares_within_0.3_eV_of_the_conduction_band_bottom_percent": {"Pb 6p": 75, "Br 4p": 8, "the rest": 17}, "shares_of_the_highest_filled_state_percent": {"Br 4p": 82, "Pb 6s": 17, "the rest": 1}, "shares_of_the_lowest_empty_state_percent": {"Pb 6p": 73, "Br 4p": 5, "the rest": 22}}, "structure": {"cell": {"a": 16.451, "b": 8.817, "c": 7.657, "beta": 108.3}, "sites": [["Rb", "4i", 0.2642, 0, 0.8314], ["Pb", "2a", 0, 0, 0], ["Pb", "4h", 0, 0.259, 0.5], ["Br", "4i", 0.1108, 0, 0.403], ["Br", "4i", 0.3827, 0, 0.542], ["Br", "8j", 0.1095, 0.236, 0.898]], "relaxed_in": "r²SCAN+rVV10", "starting_structure": "a calculated one from the Open Quantum Materials Database"}, "ground_state": {"method": "r²SCAN+rVV10", "program": "our DFT code", "energy_above_hull_meV_per_atom": 57, "magnetic_order": "none"}, "notes_on_the_results": {"notes": ["Part of Pb 6p lies far down, among the s bands, which pull its lower mark down to −13.7 eV, and can pull its centre too, which comes out at −3.46 eV, so neither is given as a value.", "The highest energy at which Rb 4p holds most of the states is −9.28 eV, and the next band begins 2.20 eV above that."]}, "run_times": {"this_property": ["Our DFT code, r²SCAN+rVV10 single point with density of states (13 atoms, 4×4×4 k-mesh, 8×8×8 k-mesh for the density of states): 94 s on 16 vCPUs (Intel Xeon)."]}}